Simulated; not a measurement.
{"formula": "ZrSiO4", "space_group": "I4_1/amd", "property": "orbital make-up of the electronic states", "method": {"name": "r²SCAN, with Löwdin's projections of the states", "program": "our DFT code", "known_error": "In our tests on 61 crystals, our DFT code and VASP agreed within 0.05 eV on a centre and 1 point on a share nine times in ten, but another choice of orbitals often changes a share by 10 to 60% of itself, and typically moves a centre by 0.1 eV, or by 0.3 for an early metal's d and 0.7 for a metal's p."}, "notes": ["Our DFT code projects the states on free atoms' orbitals, made orthogonal by Löwdin's method, and our own script averages over energy, so counts and shares are approximate.", "A shell's centre is the mean energy of the middle 80% of its filled states, over all its element's atoms, and its marks are the means around their 10% and 90% points. Its count includes its share of the bonds, so a formally empty shell has one too.", "What a shell has below the lowest energy that is counted, as in the 2s bands of N, O and F, is left out, so its count can be short.", "Energies are from the valence-band top, and states are counted down to −12 eV. A shell may have gaps between its marks, so its centre is a mean and needn't be a level. Weight in a distant band can pull a mark far out, and the centre too.", "The shares of the highest filled and the lowest empty state are means over any states that are degenerate with them. Those within 0.3 eV can differ, since a flatter band nearby can outweigh that state.", "The rest of the states lies in shells that aren't named, such as most elements' outer s, or in no orbital, as between the atoms. Most metals' empty p shells aren't projected on, so their neighbours' counts and shares take in part of that weight.", "The remaining notes are on the crystal's structure and ground state.", "The gap in r²SCAN is typically 20 to 30% too narrow, by our tests."], "structure": {"origin_choice": 2, "cell": {"a": 6.624, "c": 5.988}, "sites": [["Zr", "4a", 0, 0.75, 0.125], ["Si", "4b", 0, 0.25, 0.375], ["O", "16h", 0, 0.066, 0.1959]], "relaxed_in": "r²SCAN", "starting_structure": "a measured one from the Crystallography Open Database"}, "values": {"filled_shells": {"Zr 4d": {"electrons_per_atom": 1.7, "centre_eV": -3.42, "lower_mark_eV": -5.8, "upper_mark_eV": -1.4}, "Si 3p": {"electrons_per_atom": 0.8, "centre_eV": -4.14, "lower_mark_eV": -5.2, "upper_mark_eV": -2.1}, "O 2p": {"electrons_per_atom": 5.0, "centre_eV": -2.55, "lower_mark_eV": -5.3, "upper_mark_eV": -0.7}}, "shares_within_0.3_eV_of_the_valence_band_top_percent": {"O 2p": 98, "Zr 4d": 1, "the rest": 1}, "shares_within_0.3_eV_of_the_conduction_band_bottom_percent": {"Zr 4d": 85, "O 2p": 8, "Si 3p": 4, "the rest": 3}, "shares_of_the_highest_filled_state_percent": {"O 2p": 99, "the rest": 1}, "shares_of_the_lowest_empty_state_percent": {"Zr 4d": 85, "O 2p": 6, "Si 3p": 5, "the rest": 3}}, "ground_state": {"method": "r²SCAN", "program": "our DFT code", "energy_above_hull_meV_per_atom": 0, "magnetic_order": "none"}, "run_times": {"this_property": ["Our DFT code, r²SCAN single point with density of states (12 atoms, 6×6×6 k-mesh, 13×13×13 k-mesh for the density of states): 14 s on 16 vCPUs (AMD EPYC)."]}}